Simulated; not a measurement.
{"formula": "Y3RhAg2In3", "space_group": "P-62m", "property": "Bader charges", "method": {"name": "r²SCAN, with Bader's analysis of the density", "program": "our DFT code", "known_error": "In our tests on over 100 crystals, our DFT code's and VASP's mean charges of an element differed by 0.01 e in the median, and by about 0.3 e at most, in perchlorates, where our DFT code's match a calculation with all the electrons."}, "notes": ["A Bader charge is not an oxidation state: in a salt it's usually smaller, and in an alloy it also counts how the atoms share the space.", "Our own script averages the atoms' charges, and gives any maximum of the density on a bond between two like atoms of a non-metal or metalloid to those atoms.", "Electrons between the atoms, as in an electride, count as an atom's unless the density has a maximum there."], "structure": {"cell": {"a": 7.734, "c": 3.907}, "sites": [["Y", "3f", 0.3954, 0, 0], ["Rh", "1a", 0, 0, 0], ["Ag", "2d", "1/3", "2/3", 0.5], ["In", "3g", 0.7451, 0, 0.5]], "relaxed_in": "r²SCAN", "starting_structure": "a calculated one from the Open Quantum Materials Database"}, "values": {"mean_charges_e": {"Y": 1.66, "Rh": -1.3, "Ag": -1.41, "In": -0.29}, "mean_basin_volumes_Å3": {"Y": 16.6, "Rh": 23.1, "Ag": 27.8, "In": 24.6}}, "ground_state": {"method": "r²SCAN", "program": "our DFT code", "energy_above_hull_meV_per_atom": 12, "magnetic_order": "none"}, "run_times": {"this_property": ["Our DFT code, r²SCAN single point with Bader charges (9 atoms, 637 k-points): 38 s on 4 vCPUs (AMD EPYC)."]}}